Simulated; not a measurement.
{"formula": "Sr2BN2F", "space_group": "Pnma", "property": "point defect", "of": {"defect": "F on N's site", "site": ["N", "4c", 0.3173, 0.25, 0.7293]}, "method": {"name": "HSE06 supercell at one k-point, with the atoms held where r²SCAN left them after a search in PBEsol, and corrected for its size", "program": "VASP 6.6.1, with our DFT code for the band gap and the permittivities, and pydefect 0.10.1 for the correction", "known_error": "This sort of defect wasn't checked systematically, but donors' levels deeper than 0.1 eV were 0.3 eV from measured ones on average, and anion vacancies' 0.5 eV."}, "notes": ["Charges from +2 to 0 were calculated, in a supercell of 72 atoms whose images lie 9.9 Å apart. There, at one mean-value k-point, away from Γ, VASP relaxed eleven defect structures with PBEsol, and then, with r²SCAN, the best at each charge that the defect held. A relaxation stops, often at its first step in the second functional, once it is predicted to gain under 4 meV more in the first or 8 meV in the second, and that gain is counted. One that runs out of steps may have up to 50 meV left. The size correction (after Kumagai and Oba) uses a static permittivity of 9.4 to 10.4 by axis. Of two sites it is on the one that is lowest at a charge of +2, by 0.62 eV in PBEsol. Its other charges were started only there, and on another site its levels may differ.", "Only the nearest neighbours are listed, so longer bonds may be left out.", "The remaining notes are on the crystal's structure and ground state.", "The gap in r²SCAN is typically 20 to 30% too narrow, by our tests."], "caution": "Some of these results are doubtful; see the notes after them.", "structure": {"cell": {"a": 9.865, "b": 3.908, "c": 10.197}, "sites": [["Sr", "4c", 0.0262, 0.25, 0.1616], ["Sr", "4c", 0.1767, 0.25, 0.5201], ["B", "4c", 0.2289, 0.25, 0.8276], ["N", "4c", 0.1472, 0.25, 0.9337], ["N", "4c", 0.3173, 0.25, 0.7293], ["F", "4c", 0.4538, 0.25, 0.1005]], "relaxed_in": "r²SCAN", "starting_structure": "a measured one from the Crystallography Open Database"}, "values": {"host_band_gap_eV": 3.74, "stable_charges": [2, 0], "further_charges_may_be_stable": true, "transition_levels": [{"charges": "+2/0", "above_valence_band_eV": 0.89, "below_conduction_band_eV": 2.85}]}, "ground_state": {"method": "r²SCAN", "program": "our DFT code", "energy_above_hull_meV_per_atom": 0, "magnetic_order": "none"}, "notes_on_the_results": {"notes": ["VASP then ran HSE06 on three of the defect's structures and on the perfect cell, with the atoms held. Those are the states that were stable in r²SCAN or might become so, and the hybrid hasn't tested any other charge. The valence-band top is the perfect cell's highest level, moved by r²SCAN's step from its k-point to the true top, and the gap of 3.7 eV is HSE06's by our DFT code.", "As the Fermi level rises through the gap, the defect's charge goes from +2 to 0. (+2/0) lies 0.89 eV above the valence-band top and 2.85 eV below the conduction-band bottom. It takes more than one electron at once (negative U), and there the charge +1 lies 0.21 eV higher. No negative state was found to be stable in the gap.", "Counting from the valence-band top, the study from r²SCAN's energies, in the same gap, has (+2/0) at 0.83 eV.", "At a charge of +2, it has 1 B at 1.33 Å, where N had 1 B at 1.33 Å, and lies 0.3 Å off the site. At a charge of 0, it has 3 Sr at 2.35 to 2.45 Å and 1 B at 2.61 Å, where N had 1 B at 1.33 Å and 1 Sr at 2.54 Å, and lies 0.7 Å off the site, and one B atom has moved 0.7 Å away from the defect's site.", "No run was made at a negative charge, since the search stops where PBEsol shows no level of the defect's own for more electrons, so such a state isn't ruled out.", "HSE06 often makes so wide a gap too narrow, by a few tenths of an eV or, in the widest, by over 2 eV, so levels may lie further from one edge or both than is given, and one just inside the true gap may be missed."]}, "run_times": {"this_property": ["Our DFT code, r²SCAN single point (24 atoms, 24 k-points): 14 s on 4 vCPUs (AMD EPYC).", "Our DFT code, HSE06 single point (24 atoms, 12 k-points): 58 s on 16 vCPUs (AMD EPYC).", "Our DFT code, r²SCAN single point with band energies (24 atoms, 48 k-points, bands at 4 k-points): 24 s on 4 vCPUs (AMD EPYC).", "Our DFT code, r²SCAN DFPT Γ-point phonons, permittivity and Born charges with their ground state (24 atoms, 24 k-points, further k-points of its own for the field's response): 51 s on 16 vCPUs (AMD EPYC).", "pydefect, finite-size charge corrections, 11 runs: 2 to 3 s each on 4 vCPUs (AMD EPYC), summing to 26 s.", "Its runs, timed or not, include those on the perfect crystal, and the semilocal search for the defect's structures."]}}